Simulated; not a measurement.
{"series": "Wet etching of Si(NH₂)₃–NH₂, with no further water molecules", "what_changes": "the etchant", "about": "These values are gathered from the members' own records, and the series may have further members that aren't given here. A pair of members is compared in the methods that have both. The methods disagree on it if two put it in opposite orders, each by more than any stated margin, and it's otherwise too close to tell if one is within that margin. Signs are counted likewise. A percentage is null where the mean size is within the margin. Agreement between methods doesn't show that they're right.", "quantities": [{"quantity": "the free-energy barrier at 25 °C, in kJ/mol, as the largest rise from the separate reactants, their complex or an intermediate", "methods_and_checks": ["Each cluster is a free molecule, whose name gives the bond that breaks after a dash, or as atoms 1 and 2 of its SMILES, and one step's rate isn't a film's etch rate. The functionals' values are def2-TZVPD single points by PySCF 2.15.1, in SMD water unless another continuum is named, on B3LYP-D4's structures, which a learned potential proposed, and with B3LYP-D4's vibrations. Any CCSD(T) is Psi4 1.11's DLPNO, with MP2's correction to the basis limit and ωB97M-V's solvation. The separate reactants are the cluster alone, and the etchant with its waters, each at 1 mol/L but for water, which is pure. Every method's barrier is along the path whose top is the lowest found by ωB97M-V, though it may start from a minimum beside that path, and every method's highest free energy is on that same path, which needn't be the lowest by the other methods. These calculations missed their check against measurements. ωB97M-V's barriers are 13 kJ/mol (17%) off on average for molecules in water, and order 49 of 53 clearly different pairs rightly, but its differences are about as far off as the measured ones are large. Against films' etch rates it's 27 kJ/mol (30%) off for Si, Ge and their compounds, and 44 (54%) too low for metals' oxides. It orders only 24 of 35 clear pairs of films rightly, and wrongly makes nitride faster than silica in dilute HF, and Ge slower than Si in H₂O₂.", {"for": ["OH⁻", "H₃O⁺ (hydrolysis)", "F⁻", "HF₂⁻"], "about": "The continuum alone hydrates a small ion too weakly, so with few waters the separate reactants lie too high, by tens of kJ/mol where there are none, and the levels above them are too low. The barrier can still be much higher, with so little water to carry a proton or hydrate the group that leaves."}, {"for": ["OH⁻", "H₃O⁺ (hydrolysis)"], "about": "Water's own path also runs in such a bath, so a barrier above water's doesn't mean that this etchant slows the step."}], "members": [{"member": "water", "note": "Associative.", "ωB97M-V": 97.3, "PBE0-D3(BJ)": 97.4, "r²SCAN-D4": 93.2, "LC-ωPBE-D3(BJ)": 99.3, "CCSD(T)": 103.4, "ωB97M-V in C-PCM": 108.3}, {"member": "OH⁻", "note": "Associative.", "ωB97M-V": 78.5, "PBE0-D3(BJ)": 79.4, "r²SCAN-D4": 72.3, "LC-ωPBE-D3(BJ)": 90.3, "CCSD(T)": 76.5, "ωB97M-V in C-PCM": 50.2}, {"member": "H₃O⁺ (hydrolysis)", "note": "Associative.", "ωB97M-V": 62.1, "PBE0-D3(BJ)": 59.3, "r²SCAN-D4": 53.8, "LC-ωPBE-D3(BJ)": 59.7, "CCSD(T)": 66.4, "ωB97M-V in C-PCM": 57.4}, {"member": "HF", "note": "Associative.", "ωB97M-V": 32.2, "PBE0-D3(BJ)": 43.5, "r²SCAN-D4": 39.5, "LC-ωPBE-D3(BJ)": 37.1, "CCSD(T)": 35.5, "ωB97M-V in C-PCM": 35.0}, {"member": "F⁻", "note": "Associative.", "ωB97M-V": 103.7, "PBE0-D3(BJ)": 109.2, "r²SCAN-D4": 97.5, "LC-ωPBE-D3(BJ)": 126.3, "CCSD(T)": 95.9, "ωB97M-V in C-PCM": 99.2}, {"member": "HF₂⁻", "note": "Associative.", "ωB97M-V": 67.2, "PBE0-D3(BJ)": 72.7, "r²SCAN-D4": 66.6, "LC-ωPBE-D3(BJ)": 70.3, "CCSD(T)": 72.9, "ωB97M-V in C-PCM": 72.8}, {"member": "H₃PO₄", "note": "Associative.", "ωB97M-V": 33.2, "PBE0-D3(BJ)": 38.1, "r²SCAN-D4": 37.4, "LC-ωPBE-D3(BJ)": 40.2, "CCSD(T)": 36.1, "ωB97M-V in C-PCM": 26.2}], "agreement": {"margin": 4.0, "all methods": {"on_each_member's_sign": {"agree": 7, "disagree": 0}, "on_each_pair's_order": {"agree": 17, "disagree": 3, "too_close_to_tell": 1}}, "PBE0-D3(BJ) against ωB97M-V": {"on_each_member's_sign": {"agree": 7, "disagree": 0}, "on_each_pair's_order": {"agree": 20, "disagree": 0, "too_close_to_tell": 1}, "mean_difference": 3.63, "mean_absolute_difference_as_percent_of_the_mean_size": 6.5, "mean_absolute_difference_in_changes_between_members_as_percent_of_their_mean_size": 16.1}, "r²SCAN-D4 against ωB97M-V": {"on_each_member's_sign": {"agree": 7, "disagree": 0}, "on_each_pair's_order": {"agree": 20, "disagree": 0, "too_close_to_tell": 1}, "mean_difference": -1.99, "mean_absolute_difference_as_percent_of_the_mean_size": 7.8, "mean_absolute_difference_in_changes_between_members_as_percent_of_their_mean_size": 20.4}, "LC-ωPBE-D3(BJ) against ωB97M-V": {"on_each_member's_sign": {"agree": 7, "disagree": 0}, "on_each_pair's_order": {"agree": 20, "disagree": 0, "too_close_to_tell": 1}, "mean_difference": 7.0, "mean_absolute_difference_as_percent_of_the_mean_size": 11.3, "mean_absolute_difference_in_changes_between_members_as_percent_of_their_mean_size": 27.4}, "CCSD(T) against ωB97M-V": {"on_each_member's_sign": {"agree": 7, "disagree": 0}, "on_each_pair's_order": {"agree": 18, "disagree": 1, "too_close_to_tell": 2}, "mean_difference": 1.79, "mean_absolute_difference_as_percent_of_the_mean_size": 6.8, "mean_absolute_difference_in_changes_between_members_as_percent_of_their_mean_size": 16.3}, "ωB97M-V in C-PCM against ωB97M-V": {"on_each_member's_sign": {"agree": 7, "disagree": 0}, "on_each_pair's_order": {"agree": 17, "disagree": 3, "too_close_to_tell": 1}, "mean_difference": -3.59, "mean_absolute_difference_as_percent_of_the_mean_size": 13.5, "mean_absolute_difference_in_changes_between_members_as_percent_of_their_mean_size": 41.9}}}, {"quantity": "the path's highest free energy above the separate reactants at 25 °C, in kJ/mol", "methods_and_checks": ["Each cluster is a free molecule, whose name gives the bond that breaks after a dash, or as atoms 1 and 2 of its SMILES, and one step's rate isn't a film's etch rate. The functionals' values are def2-TZVPD single points by PySCF 2.15.1, in SMD water unless another continuum is named, on B3LYP-D4's structures, which a learned potential proposed, and with B3LYP-D4's vibrations. Any CCSD(T) is Psi4 1.11's DLPNO, with MP2's correction to the basis limit and ωB97M-V's solvation. The separate reactants are the cluster alone, and the etchant with its waters, each at 1 mol/L but for water, which is pure. Every method's barrier is along the path whose top is the lowest found by ωB97M-V, though it may start from a minimum beside that path, and every method's highest free energy is on that same path, which needn't be the lowest by the other methods. These calculations missed their check against measurements. ωB97M-V's barriers are 13 kJ/mol (17%) off on average for molecules in water, and order 49 of 53 clearly different pairs rightly, but its differences are about as far off as the measured ones are large. Against films' etch rates it's 27 kJ/mol (30%) off for Si, Ge and their compounds, and 44 (54%) too low for metals' oxides. It orders only 24 of 35 clear pairs of films rightly, and wrongly makes nitride faster than silica in dilute HF, and Ge slower than Si in H₂O₂.", {"for": ["OH⁻", "H₃O⁺ (hydrolysis)", "F⁻", "HF₂⁻"], "about": "The continuum alone hydrates a small ion too weakly, so with few waters the separate reactants lie too high, by tens of kJ/mol where there are none, and the levels above them are too low. The barrier can still be much higher, with so little water to carry a proton or hydrate the group that leaves."}, {"for": ["OH⁻", "H₃O⁺ (hydrolysis)"], "about": "Water's own path also runs in such a bath, so a barrier above water's doesn't mean that this etchant slows the step."}], "members": [{"member": "water", "ωB97M-V": 97.3, "PBE0-D3(BJ)": 97.4, "r²SCAN-D4": 93.2, "LC-ωPBE-D3(BJ)": 99.3, "CCSD(T)": 103.4, "ωB97M-V in C-PCM": 108.3}, {"member": "OH⁻", "ωB97M-V": 78.5, "PBE0-D3(BJ)": 79.4, "r²SCAN-D4": 72.3, "LC-ωPBE-D3(BJ)": 90.3, "CCSD(T)": 76.5, "ωB97M-V in C-PCM": 47.0}, {"member": "H₃O⁺ (hydrolysis)", "ωB97M-V": -33.3, "PBE0-D3(BJ)": -45.9, "r²SCAN-D4": -47.3, "LC-ωPBE-D3(BJ)": -44.0, "CCSD(T)": -27.3, "ωB97M-V in C-PCM": -57.3}, {"member": "HF", "ωB97M-V": 12.6, "PBE0-D3(BJ)": 14.5, "r²SCAN-D4": 8.0, "LC-ωPBE-D3(BJ)": 10.9, "CCSD(T)": 22.4, "ωB97M-V in C-PCM": 17.9}, {"member": "F⁻", "ωB97M-V": 103.7, "PBE0-D3(BJ)": 109.2, "r²SCAN-D4": 97.5, "LC-ωPBE-D3(BJ)": 126.3, "CCSD(T)": 95.9, "ωB97M-V in C-PCM": 99.2}, {"member": "HF₂⁻", "ωB97M-V": 67.2, "PBE0-D3(BJ)": 72.7, "r²SCAN-D4": 66.6, "LC-ωPBE-D3(BJ)": 70.3, "CCSD(T)": 72.9, "ωB97M-V in C-PCM": 72.8}, {"member": "H₃PO₄", "ωB97M-V": -13.8, "PBE0-D3(BJ)": -19.2, "r²SCAN-D4": -20.5, "LC-ωPBE-D3(BJ)": -19.0, "CCSD(T)": -8.9, "ωB97M-V in C-PCM": 1.7}], "agreement": {"margin": 4.0, "all methods": {"on_each_member's_sign": {"agree": 6, "disagree": 0, "too_close_to_tell": 1}, "on_each_pair's_order": {"agree": 19, "disagree": 2}}, "PBE0-D3(BJ) against ωB97M-V": {"on_each_member's_sign": {"agree": 7, "disagree": 0}, "on_each_pair's_order": {"agree": 21, "disagree": 0}, "mean_difference": -0.586, "mean_absolute_difference_as_percent_of_the_mean_size": 7.8, "mean_absolute_difference_in_changes_between_members_as_percent_of_their_mean_size": 11.1}, "r²SCAN-D4 against ωB97M-V": {"on_each_member's_sign": {"agree": 7, "disagree": 0}, "on_each_pair's_order": {"agree": 21, "disagree": 0}, "mean_difference": -6.06, "mean_absolute_difference_as_percent_of_the_mean_size": 10.4, "mean_absolute_difference_in_changes_between_members_as_percent_of_their_mean_size": 6.7}, "LC-ωPBE-D3(BJ) against ωB97M-V": {"on_each_member's_sign": {"agree": 7, "disagree": 0}, "on_each_pair's_order": {"agree": 21, "disagree": 0}, "mean_difference": 3.13, "mean_absolute_difference_as_percent_of_the_mean_size": 14.1, "mean_absolute_difference_in_changes_between_members_as_percent_of_their_mean_size": 19.8}, "CCSD(T) against ωB97M-V": {"on_each_member's_sign": {"agree": 7, "disagree": 0}, "on_each_pair's_order": {"agree": 19, "disagree": 1, "too_close_to_tell": 1}, "mean_difference": 3.24, "mean_absolute_difference_as_percent_of_the_mean_size": 10.4, "mean_absolute_difference_in_changes_between_members_as_percent_of_their_mean_size": 10.0}, "ωB97M-V in C-PCM against ωB97M-V": {"on_each_member's_sign": {"agree": 6, "disagree": 0, "too_close_to_tell": 1}, "on_each_pair's_order": {"agree": 19, "disagree": 2}, "mean_difference": -3.23, "mean_absolute_difference_as_percent_of_the_mean_size": 24.0, "mean_absolute_difference_in_changes_between_members_as_percent_of_their_mean_size": 31.6}}}, {"quantity": "the free energy of the whole reaction with the neutral reagent, between separate molecules with no explicit water at 25 °C, in kJ/mol", "methods_and_checks": ["Each cluster is a free molecule, whose name gives the bond that breaks after a dash, or as atoms 1 and 2 of its SMILES, and one step's rate isn't a film's etch rate. The functionals' values are def2-TZVPD single points by PySCF 2.15.1, in SMD water unless another continuum is named, on B3LYP-D4's structures, which a learned potential proposed, and with B3LYP-D4's vibrations. Any CCSD(T) is Psi4 1.11's DLPNO, with MP2's correction to the basis limit and ωB97M-V's solvation. The separate reactants are the cluster alone, and the etchant with its waters, each at 1 mol/L but for water, which is pure.", "Against eight measured equilibria, ωB97M-V's net reactions are 28 kJ/mol (109%) too favourable for the four in which HF replaces a borate's OH, and 6 (47%) off on average for the rest.", {"for": ["HF"], "about": "Against the NBS tables (Wagman et al., J. Phys. Chem. Ref. Data 11, Suppl. 2, 1982), ωB97M-V in SMD hydrates a lone HF 14 kJ/mol (43%) too weakly, and a water 4 kJ/mol (16%) too strongly, which by itself makes the side with HF too high."}], "members": [{"member": "water", "ωB97M-V": -51.2, "PBE0-D3(BJ)": -48.8, "r²SCAN-D4": -53.6, "LC-ωPBE-D3(BJ)": -48.7, "CCSD(T)": -50.5, "ωB97M-V in C-PCM": -54.9}, {"member": "HF", "ωB97M-V": -97.4, "PBE0-D3(BJ)": -93.3, "r²SCAN-D4": -100.8, "LC-ωPBE-D3(BJ)": -94.6, "CCSD(T)": -95.3, "ωB97M-V in C-PCM": -98.0}, {"member": "H₃PO₄", "note": "The form of N[Si](N)(N)OP(=O)(O)O that is used has NH₃(Si) and O(P) in place of the named form's NH₂(Si) and OH(P), since none was found that is clearly lower by ωB97M-V.", "ωB97M-V": -85.9, "PBE0-D3(BJ)": -88.6, "r²SCAN-D4": -91.3, "LC-ωPBE-D3(BJ)": -91.4, "CCSD(T)": -85.3, "ωB97M-V in C-PCM": -76.3}], "agreement": {"margin": 4.0, "all methods": {"on_each_member's_sign": {"agree": 3, "disagree": 0}, "on_each_pair's_order": {"agree": 2, "disagree": 0, "too_close_to_tell": 1}}, "PBE0-D3(BJ) against ωB97M-V": {"on_each_member's_sign": {"agree": 3, "disagree": 0}, "on_each_pair's_order": {"agree": 3, "disagree": 0}, "mean_difference": 1.27, "mean_absolute_difference_as_percent_of_the_mean_size": 3.9, "mean_absolute_difference_in_changes_between_members_as_percent_of_their_mean_size": 14.7}, "r²SCAN-D4 against ωB97M-V": {"on_each_member's_sign": {"agree": 3, "disagree": 0}, "on_each_pair's_order": {"agree": 3, "disagree": 0}, "mean_difference": -3.73, "mean_absolute_difference_as_percent_of_the_mean_size": 4.8, "mean_absolute_difference_in_changes_between_members_as_percent_of_their_mean_size": 6.5}, "LC-ωPBE-D3(BJ) against ωB97M-V": {"on_each_member's_sign": {"agree": 3, "disagree": 0}, "on_each_pair's_order": {"agree": 2, "disagree": 0, "too_close_to_tell": 1}, "mean_difference": -0.0667, "mean_absolute_difference_as_percent_of_the_mean_size": 4.6, "mean_absolute_difference_in_changes_between_members_as_percent_of_their_mean_size": 18.0}, "CCSD(T) against ωB97M-V": {"on_each_member's_sign": {"agree": 3, "disagree": 0}, "on_each_pair's_order": {"agree": 3, "disagree": 0}, "mean_difference": 1.13, "mean_absolute_difference_as_percent_of_the_mean_size": 1.4, "mean_absolute_difference_in_changes_between_members_as_percent_of_their_mean_size": 3.2}, "ωB97M-V in C-PCM against ωB97M-V": {"on_each_member's_sign": {"agree": 3, "disagree": 0}, "on_each_pair's_order": {"agree": 3, "disagree": 0}, "mean_difference": 1.77, "mean_absolute_difference_as_percent_of_the_mean_size": 5.9, "mean_absolute_difference_in_changes_between_members_as_percent_of_their_mean_size": 28.8}}}]}